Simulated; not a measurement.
{"formula": "Sr3PdAs2", "space_group": "Pnma", "property": "electric field gradients and quadrupole couplings", "method": {"name": "r²SCAN+rVV10", "program": "dft", "known_error": "In our tests on 74 crystals, 83 quadrupole couplings of various elements lay typically 10% from the measured ones, and within 25% four times in five, though small ones can be far off."}, "notes": ["The gradients are for atoms at rest. Vzz is the tensor's principal value of largest size. A coupling is the size of eQVzz/h, for the isotope's tabulated quadrupole moment Q (Stone, IAEA, INDC(NDS)-0833, 2021). A site's number counts its element's sites in the structure's order."], "caution": "Some of these results are doubtful; see the notes after them.", "structure": {"cell": {"a": 12.199, "b": 4.504, "c": 12.03}, "sites": [["Sr", "4c", 0.0544, 0.25, 0.1243], ["Sr", "4c", 0.2172, 0.25, 0.8047], ["Sr", "4c", 0.3813, 0.25, 0.0528], ["Pd", "4c", 0.1267, 0.25, 0.3674], ["As", "4c", 0.3059, 0.25, 0.4922], ["As", "4c", 0.4822, 0.25, 0.8109]], "relaxed_in": "r²SCAN+rVV10", "starting_structure": "a calculated one from the Alexandria database"}, "values": {"sites": {"Sr1": {"Vzz_1e21_V_per_m2": 4.06, "asymmetry": 0.46, "isotope": "87Sr", "quadrupole_coupling_size_MHz": 29.9, "highest_NQR_line_MHz": 4.9}, "Sr2": {"Vzz_1e21_V_per_m2": -6.34, "asymmetry": 0.46, "isotope": "87Sr", "quadrupole_coupling_size_MHz": 46.7, "highest_NQR_line_MHz": 7.66}, "Sr3": {"Vzz_1e21_V_per_m2": 7.01, "asymmetry": 0.04, "isotope": "87Sr", "quadrupole_coupling_size_MHz": 51.7, "highest_NQR_line_MHz": 8.62}, "Pd": {"Vzz_1e21_V_per_m2": null}, "As1": {"Vzz_1e21_V_per_m2": -7.98, "asymmetry": 0.64, "Vzz_axis": "along b", "isotope": "75As", "quadrupole_coupling_size_MHz": 60.0, "highest_NQR_line_MHz": 32.0}, "As2": {"Vzz_1e21_V_per_m2": 7.16, "asymmetry": 0.83, "Vzz_axis": "along b", "isotope": "75As", "quadrupole_coupling_size_MHz": 53.9, "highest_NQR_line_MHz": 29.9}}}, "ground_state": {"method": "r²SCAN+rVV10", "program": "dft", "energy_above_hull_meV_per_atom": 7, "magnetic_order": "none"}, "notes_on_the_results": {"notes": ["In 10²¹ V/m², Vzz comes out as +24.6 (asymmetry 0.04) at Pd. That isn't given as a value, since it's what is left of large parts that cancel, on which our codes have disagreed.", "By Löwdin's projections, As1's p orbital along the axis of Vzz holds 1.39 electrons, and the two across it 1.31 each on average; As2's p orbital along the axis of Vzz holds 1.27 electrons, and the two across it 1.36 each on average. These counts move charge from anions to cations, so they compare only between sites with like neighbours, and to about 0.03 electron. In our tests an imbalance of under 0.2 electron followed the gradient poorly.", "Where the asymmetry is near 1, Vzz's sign and axis say little.", "The remaining notes are on the crystal's structure and ground state.", "In r²SCAN+rVV10, a gap as narrow as this crystal's is often half the real one, or less."]}, "run_times": {"this_property": ["r²SCAN+rVV10 single point with electric field gradients (24 atoms, 72 k-points): 34 s on 16 vCPUs (Intel Xeon).", "r²SCAN+rVV10 single point (24 atoms, 72 k-points): 18 s on 16 vCPUs (AMD EPYC).", "Together these used 14 vCPU-minutes."]}}